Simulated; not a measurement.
{"what": "The passage of one CO molecule from the gas through monolayer h-BN with a ten-atom hole (two fused rings) whose 8 rim atoms each carry one H.", "series": ["Gases through monolayer h-BN with a ten-atom hole (two fused rings) whose 8 rim atoms each carry one H (the gas changes)", "CO through openings in monolayer h-BN (the opening changes)", "CO through sheets with a ten-atom hole (two fused rings) whose 8 rim atoms each carry one H (the sheet changes)"], "method": "Plane-wave PAW DFT in VASP 6.6.1, with Gaussian smearing of 0.01 eV, and a correction of the energy for the cell's dipole. Structures, and every value that names no other method, are from r²SCAN+rVV10 on Γ alone, at its own lattice constant. Structures, paths and vibrations are on quicker settings (450 eV, coarser grids and softer datasets), and the values under energies are single points at 500 eV. At each minimum and top the next lower total moment was tried too. So was the next higher, if the free guest and the empty sheet have that much, if moments were opposed, or if the gap for turning a spin was under 1.2 eV. Where a low-lying state had two or more unpaired electrons on separate atoms, one start with those opposed was tried as well. The values of HSE06+D3(BJ), rev-vdW-DF2, RPBE+D3(0) are single points at those structures, from r²SCAN+rVV10's lowest spin state and any of another total within 0.4 eV, and not their own minima or saddles. D3 is added by the library dftd3, with no three-body term. The periodic cell is neutral, with one guest, and the sheet free-standing, with no substrate or field. Spin is collinear, with no spin–orbit coupling. Energies are static, with no zero-point or thermal terms, except where they say so.", "search": "The learned potential PET-MAD-S 1.6 proposed the structures. It relaxed the gas from 36 random places and turns within the sheet, each at a fixed height and within 3.3 Å of the defect's middle, and from ten above it. From 1 of the lowest of those in which the gas and the sheet stayed whole, it pulled the gas out to both sides, which gave 1 whole way through. r²SCAN+rVV10 followed the lowest from end to end, by our own optimiser: each image was relaxed across the path, with a spring to its proposed place, and the saddles of any highest humps were then converged with no spring. A saddle's order was tested only in the gas's own vibrations. Minima were relaxed in r²SCAN+rVV10 with every atom free and the cell fixed. No way was tried on which the gas comes out in pieces or changes atoms with the sheet, and reactions weren't searched for, so a lower route or minimum may exist.", "lab_check": "This kind missed four of its five marks against measurements, in r²SCAN+rVV10, one of them only for want of two rates. The barriers out of bilayer silica's cage for Ar, Kr and Xe are 1% under, 11% over and 22% over those that we infer from release temperatures on Ru (Zhong et al., Adv. Funct. Mater. 29, 1806583), so their rise from Ar to Xe is 57% too steep. Ten wells on graphene are 19% deeper in all than values scaled from graphite's, and neon's twice as deep. Three wells' heights are within 4%. Of twelve measured limits on rates through perfect sheets, ten are met, and for two we have no rate. We found no measured barrier for a known vacancy, boundary or hole, so those are unchecked.", "known_errors": "The search can miss a lower path or minimum. Eight random cases were searched again, harder and from another seed: seven gave the same within 2 meV, and one a top 16% higher. In cells 1.8 times as large, three cases on graphene and h-BN had tops and wells within 7%. The other functionals are at the main one's lattice constant, so part of their spread is strain. In graphene and h-BN, RPBE gains about 0.8 eV for each Å by which the sheet's bonds lengthen in all, which can be most of a low barrier, and rev-vdW-DF2 a third of that. On the chalcogenides that turns the relaxations' noise into up to 0.01 eV, or all of helium's well. ", "definitions": "Energies count from the free, relaxed gas and the empty sheet, unless they say otherwise. The path runs from above the sheet to below it. A height is that of the gas's centre of mass over the sheet's middle plane, as that lies about the opening. A well is a minimum in which the gas is whole, and none of its atoms lies within 1.2 times their covalent radii's sum of one of the sheet's. A minimum that fails that test counts as bonded, but for a noble gas's. The energy that is simply called the well's is that of the lowest before the path's first hump, or where the faces are alike or, as here, a flat sheet buckles by under 0.3 Å, of any deeper one after its last, whose mirror image would come first. One within the opening is any between the first and last humps, and can lie outside the sheet. The contacts are the shortest, and the tightest for the atoms' covalent radii, and needn't be whole shells. An element's widening is the mean move, away from the gas and within the sheet's plane, of its atom that is nearest to the gas and any up to 0.3 Å further. A tilt is the angle of the line from its O to its C from the upward normal.", "empty_sheet": {"cell": "B43N43H8", "lattice_constant_A": 2.498, "faces_are_alike": false, "widest_straight_channel_radius_to_the_nuclei_A": 2.17, "buckling_A": 0.24, "cell_moment_muB": 0, "gap_between_the_cells_levels_at_Γ_eV": {"r²SCAN+rVV10": 4.91, "HSE06+D3(BJ)": 5.62}, "about": "This is the lowest form that was found from starts near the plain cut. One whose atoms have hopped to other sites could be lower.", "largest_move_as_the_opening_relaxed_A": 0.45}, "free_gas": {"bonds_A": ["O–C 1.135"], "moment_muB": 0}, "energies": {"top_over_the_free_gas_eV": {"r²SCAN+rVV10": 0.168, "HSE06+D3(BJ)": 0.281, "rev-vdW-DF2": 0.138, "RPBE+D3(0)": -0.036}, "well_over_the_free_gas_eV": {"r²SCAN+rVV10": -0.14, "HSE06+D3(BJ)": -0.148, "rev-vdW-DF2": -0.13, "RPBE+D3(0)": -0.148}, "top_over_the_well_eV": {"r²SCAN+rVV10": 0.31, "HSE06+D3(BJ)": 0.43, "rev-vdW-DF2": 0.27, "RPBE+D3(0)": 0.11}}, "agreement": {"top_over_the_free_gas": "The 4 functionals span 0.32 eV (189% of r²SCAN+rVV10's value), and differ in sign.", "well_over_the_free_gas": "The 4 functionals span 0.018 eV (13% of r²SCAN+rVV10's value), and agree on the sign.", "note": "At the top the sheet's bonds are 0.36 Å longer in all than when it is empty. By a fit across our cases, that alone lowers RPBE+D3(0)'s value by about 0.3 eV, as the sheet isn't at its own lattice constant, so the spread here isn't that of the fully relaxed methods."}, "the_gas's_vibrations_per_cm": {"about": "Harmonic, with the sheet held still, and negative where imaginary. Those under about 100 are within the noise.", "free": [2191], "at_the_top": [38, 86, 121, 149, 2173], "along_the_path": -55}, "what_zero_point_energy_would_add_to_the_top_eV": 0.024, "rates": {"about": "Passages a second through one opening, from the gas at 1 bar, by harmonic transition-state theory with no tunnelling: the prefactor times exp(−top/kT). The prefactor has the ideal gas's free energy, and its vibrations and zero-point energy, free and at the top, with the sheet held still and soft or imaginary modes taken as at least 50 cm⁻¹. It counts one saddle, however many alike there are, and assumes that the opening is empty, so it's rough, by a factor of ten or more. A method whose rate would exceed that at which the gas arrives at the channel is left out.", "at_25_C": {"the_gas's_entropy_J_per_mol_K": 198, "log10_of_arrivals_per_s": 8.6, "log10_of_the_prefactor_per_s": 5.4, "log10_of_the_rate_per_s": {"r²SCAN+rVV10": 2.5, "HSE06+D3(BJ)": 0.6, "rev-vdW-DF2": 3.0, "RPBE+D3(0)": 6.0}, "spread_in_decades": 5.4}, "at_400_C": {"the_gas's_entropy_J_per_mol_K": 222, "log10_of_arrivals_per_s": 8.5, "log10_of_the_prefactor_per_s": 5.9, "log10_of_the_rate_per_s": {"r²SCAN+rVV10": 4.6, "HSE06+D3(BJ)": 3.8, "rev-vdW-DF2": 4.9, "RPBE+D3(0)": 6.2}, "spread_in_decades": 2.4}}, "well_before_the_top": {"height_A": 2.34, "from_the_axis_A": 0.57, "tilt_degrees": 158, "own_bonds_A": ["O–C 1.135"], "closest_contacts_A": ["C to H 2.68", "C to H 2.79", "C to N 3.30", "C to H 2.92", "C to N 3.41", "C to H 3.06"], "bader_charge_e": -0.01, "largest_move_of_a_sheet_atom_A": 0.23, "cell_moment_muB": 0, "gap_between_the_cells_levels_at_Γ_eV": {"r²SCAN+rVV10": 4.02, "HSE06+D3(BJ)": 5.1}}, "top_of_the_path": {"height_A": 0.1, "from_the_axis_A": 0.17, "tilt_degrees": 144, "own_bonds_A": ["O–C 1.136"], "closest_contacts_A": ["O to H 2.44", "C to H 2.56", "O to H 2.47", "C to H 2.58", "C to H 2.59", "C to H 2.62"], "bader_charge_e": -0.02, "widening_A": {"H": 0.1}, "largest_move_of_a_sheet_atom_A": 1.14, "cell_moment_muB": 0, "gap_between_the_cells_levels_at_Γ_eV": {"r²SCAN+rVV10": 3.76, "HSE06+D3(BJ)": 4.81}, "energy_of_deforming_the_sheet_alone_eV": 0.14}, "path": {"about": "In r²SCAN+rVV10 on the quicker settings, with the smearing's entropy. Here energies count from the first image, in which the gas is already near the sheet, at about -0.06 eV from the free gas. The images include the saddles that were climbed. The others are only roughly relaxed, on springs, and can lie a few per cent over those. Of two humps that mirror each other only one was climbed.", "images_height_A": [3.53, 2.99, 2.45, 1.93, 1.44, 0.95, 0.47, 0.1, -0.42, -0.91, -1.42, -1.93, -2.48, -3.01, -3.55], "images_eV": [0.0, -0.03, -0.07, -0.06, 0.0, 0.09, 0.18, 0.2, 0.16, 0.06, -0.03, -0.07, -0.05, -0.01, 0.02], "images_tilt_degrees": [147, 147, 150, 151, 160, 158, 152, 144, 135, 122, 114, 109, 106, 107, 106], "saddles": [{"height_A": 0.1, "eV": 0.2}]}, "structures": {"about": "Cartesian positions in Å, from r²SCAN+rVV10, of the guest and then of 30 of the sheet's atoms about its way.", "cell": [[14.99, 8.654, 0.0], [-14.99, 8.654, 0.0], [0.0, 0.0, 14.0]], "empty": ["B 3.13 -1.81 -0.07", "N 4.38 -2.53 -0.04", "N 3.16 -0.39 -0.11", "B 4.37 0.36 -0.10", "N -3.14 1.81 0.05", "B -1.90 2.53 0.03", "N -1.88 3.96 0.00", "B -0.63 4.69 -0.02", "N 0.62 4.03 -0.05", "B 3.15 2.55 -0.13", "N 4.37 1.81 -0.11", "N 3.13 3.97 -0.09", "B -3.13 -3.97 0.08", "N -1.87 -4.70 0.07", "B -0.63 -4.00 0.05", "N 0.62 -4.69 0.02", "B 1.87 -3.96 -0.01", "N 1.91 -2.54 -0.06", "B -4.38 -1.80 0.08", "N -3.18 -2.55 0.11", "N -4.37 -0.35 0.08", "B -3.14 0.38 0.07", "H -0.63 -2.80 0.07", "H -2.31 -2.05 0.13", "H -2.08 -0.18 0.08", "H -0.88 1.89 0.03", "H 0.62 3.02 -0.07", "H 2.11 1.95 -0.18", "H 2.29 0.12 -0.13", "H 1.04 -2.04 -0.07"], "well_before_the_top": ["O 0.00 -0.67 2.74", "C 0.34 -0.40 1.69", "B 3.14 -1.81 -0.20", "N 4.38 -2.53 -0.13", "N 3.16 -0.39 -0.22", "B 4.37 0.36 -0.13", "N -3.14 1.81 0.08", "B -1.90 2.53 0.08", "N -1.88 3.96 0.08", "B -0.63 4.69 0.07", "N 0.62 4.03 0.07", "B 3.15 2.54 -0.04", "N 4.37 1.81 -0.07", "N 3.13 3.97 0.02", "B -3.13 -3.97 0.03", "N -1.87 -4.69 -0.01", "B -0.63 -4.00 -0.07", "N 0.62 -4.69 -0.10", "B 1.87 -3.96 -0.15", "N 1.92 -2.55 -0.25", "B -4.38 -1.80 0.07", "N -3.17 -2.55 0.06", "N -4.37 -0.35 0.07", "B -3.14 0.38 0.07", "H -0.63 -2.80 -0.09", "H -2.30 -2.05 0.05", "H -2.08 -0.18 0.06", "H -0.89 1.89 0.08", "H 0.62 3.02 0.08", "H 2.11 1.95 -0.05", "H 2.29 0.11 -0.23", "H 1.05 -2.04 -0.30"], "top_of_the_path": ["O 0.38 -0.25 0.50", "C -0.17 0.14 -0.41", "B 3.17 -1.83 -0.71", "N 4.40 -2.54 -0.48", "N 3.22 -0.40 -0.80", "B 4.39 0.36 -0.53", "N -3.18 1.84 0.72", "B -1.95 2.58 0.82", "N -1.90 3.98 0.52", "B -0.63 4.69 0.37", "N 0.62 4.02 0.31", "B 3.15 2.54 -0.26", "N 4.38 1.81 -0.37", "N 3.12 3.95 -0.05", "B -3.12 -3.96 0.10", "N -1.86 -4.68 -0.06", "B -0.62 -4.00 -0.27", "N 0.62 -4.69 -0.37", "B 1.89 -3.98 -0.52", "N 1.96 -2.59 -0.80", "B -4.38 -1.80 0.36", "N -3.17 -2.55 0.30", "N -4.39 -0.35 0.51", "B -3.21 0.40 0.81", "H -0.63 -2.80 -0.36", "H -2.30 -2.04 0.37", "H -2.21 -0.17 1.15", "H -0.96 2.00 1.16", "H 0.62 3.01 0.38", "H 2.11 1.95 -0.35", "H 2.36 0.11 -0.93", "H 1.08 -2.10 -0.92"]}, "run_times": ["r²SCAN+rVV10 relaxations of the perfect sheet's unit in VASP, at eight lattice constants (2 atoms): 412 s on 8 vCPUs (AMD EPYC).", "starting structures, relaxed by the learned potential PET-MAD-S 1.6, 2 runs (94 atoms): 77 to 302 s each on 4 vCPUs (AMD EPYC, Intel Xeon).", "r²SCAN+rVV10 relaxation in VASP, with any trials of other spin states, 9 runs (94 to 96 atoms): 513 to 3,980 s each on 16 vCPUs (AMD EPYC, Intel Xeon).", "r²SCAN+rVV10 relaxation in VASP, with any trials of other spin states (2 atoms): 258 s on 8 vCPUs (AMD EPYC).", "a search for resting places and paths, by the learned potential PET-MAD-S 1.6 (96 atoms): 657 s on 8 vCPUs (AMD EPYC).", "r²SCAN+rVV10 relaxation of one image across its path, in VASP, 15 runs (96 atoms): 285 to 1,330 s each on 16 vCPUs (AMD EPYC, Intel Xeon).", "r²SCAN+rVV10 search for a saddle in VASP, with the guest's vibrations and any trials of other spin states there (96 atoms): 3,917 s on 16 vCPUs (AMD EPYC).", "single points in VASP, with any trials of other spin states, by r²SCAN+rVV10, rev-vdW-DF2, RPBE+D3(0), 3 runs (94 to 96 atoms): 814 to 1,324 s each on 16 vCPUs (AMD EPYC, Intel Xeon).", "single points in VASP, with any trials of other spin states, by r²SCAN+rVV10, HSE06+D3(BJ), 3 runs (94 to 96 atoms): 448 to 629 s each on 32 vCPUs (AMD EPYC, Intel Xeon).", "single points in VASP, with any trials of other spin states, by r²SCAN+rVV10 (94 atoms): 393 s on 16 vCPUs (Intel Xeon).", "the guest's vibrations by finite differences, in r²SCAN+rVV10, in VASP (2 atoms): 657 s on 8 vCPUs (AMD EPYC).", "single points in VASP, with any trials of other spin states, by r²SCAN+rVV10, rev-vdW-DF2, RPBE+D3(0) (2 atoms): 383 s on 8 vCPUs (AMD EPYC).", "single points in VASP, with any trials of other spin states, by r²SCAN+rVV10, HSE06+D3(BJ) (2 atoms): 307 s on 8 vCPUs (AMD EPYC).", "single points in VASP, with any trials of other spin states, by r²SCAN+rVV10 (2 atoms): 113 s on 8 vCPUs (AMD EPYC)."]}